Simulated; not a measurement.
{"formula": "YSc3Rh", "space_group": "Pmmn", "property": "electric field gradients and quadrupole couplings", "method": {"name": "r²SCAN", "program": "dft", "known_error": "In our tests on 74 crystals, 83 quadrupole couplings of various elements lay typically 10% from the measured ones, and within 25% four times in five, though small ones can be far off."}, "notes": ["The gradients are for atoms at rest. Vzz is the tensor's principal value of largest size. A coupling is the size of eQVzz/h, for the isotope's tabulated quadrupole moment Q (Stone, IAEA, INDC(NDS)-0833, 2021). A site's number counts its element's sites in the structure's order."], "caution": "Some of these results are doubtful; see the notes after them.", "values": {"sites": {"Y": {"Vzz_1e21_V_per_m2": -4.81, "asymmetry": 0.37}, "Sc1": {"Vzz_1e21_V_per_m2": 1.65, "asymmetry": 0.4, "Vzz_axis": "along a", "isotope": "45Sc", "quadrupole_coupling_size_MHz": 8.8, "highest_NQR_line_MHz": 1.85}, "Sc2": {"Vzz_1e21_V_per_m2": 1.13, "asymmetry": 0.92, "Vzz_axis": "at 86° to its shortest bond (to Rh)", "isotope": "45Sc", "quadrupole_coupling_size_MHz": 6.02, "highest_NQR_line_MHz": 1.17}, "Rh": {"Vzz_1e21_V_per_m2": -15.5, "asymmetry": 0.92}}}, "structure": {"origin_choice": 2, "cell": {"a": 4.98, "b": 7.542, "c": 6.251}, "sites": [["Y", "2a", 0.25, 0.25, 0.2012], ["Sc", "2b", 0.25, 0.75, 0.0976], ["Sc", "4e", 0.25, 0.0517, 0.6804], ["Rh", "2b", 0.25, 0.75, 0.5086]], "relaxed_in": "r²SCAN", "starting_structure": "a calculated one from the Alexandria database"}, "ground_state": {"method": "r²SCAN", "program": "dft", "energy_above_hull_meV_per_atom": 105, "magnetic_order": "none"}, "notes_on_the_results": {"notes": ["At Y and Rh, a coarser mesh of k-points may change the gradient by up to a quarter, or by 0.04 × 10²¹ V/m² where it is small.", "Where the asymmetry is near 1, Vzz's sign and axis say little."]}, "run_times": {"this_property": ["r²SCAN single point with electric field gradients, 2 runs (10 atoms): 13 s (756 k-points) and 18 s (1,728 k-points) on 16 vCPUs (AMD EPYC)."]}}